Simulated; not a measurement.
{"fragment": "Al(C2H5)(acac)", "formula": "AlC7H12O2", "abbreviations": {"acac": "acetylacetonate, C5H7O2"}, "face": "η₂-CuAl(001)", "about": "Part of a network of reactions for the thermal atomic layer deposition of CuAl on itself. The slab was cut from the crystal at rev-vdW-DF2's lattice (a = 12.064, b = 4.085, c = 6.914 Å), and is 11.3 Å thick, with its lowest 70% of atoms held and Al and Cu outermost. That cell is monoclinic, with β = 124.9°. In rev-vdW-DF2 it had the lowest surface energy of 43 endings of 6 low-index faces that aren't polar, each in its smallest cell, at chemical potentials midway between those of the film's equilibria with its two neighbouring solids. In rev-vdW-DF2's tests of this slab with Cl, CO and an adatom, a finer k-mesh than the energies' moved an energy of adsorption by up to 0.02 eV (1.6%), a wider cell (where the site was the same) by 0.01 eV (1.1%), and more held layers by 0.05 eV (3.6%), where the percentages are of those energies' mean size. The film is taken to be this form of the crystal, though it may grow in another, or be amorphous.", "method": "Plane-wave PAW DFT. rev-vdW-DF2 made the structures and vibrations, from starts that learned potentials proposed, and r²SCAN+rVV10, optB88-vdW and RPBE are single points on those structures. optB88-vdW is close kin to rev-vdW-DF2, so their agreement shows little, and RPBE has no dispersion, so it binds large fragments too weakly. A star marks what is adsorbed. Each fragment is alone in its cell on a clean face, where a film that grows is crowded and rough. Energies are electronic, with no zero-point energy unless they say so. The slab is Al72Cu66, with its lowest 96 atoms held, in a cell of 1.48 nm² by 30 Å, with a dipole correction. Its k-mesh is 2×2 shifted for structures and 3×3 shifted for energies, which are extrapolated from a Gaussian smearing of 0.2 eV. Each energy had a search for lower electronic states. rev-vdW-DF2's also tested for a magnet, and the other methods have spin only where it found one. Free molecules and solids were relaxed in rev-vdW-DF2 too, in cells and meshes of their own, and each method has one cutoff for them and the slab. Atoms count as bonded within 1.22 times the sum of their covalent radii plus 0.1 Å, and hollows of different stacking aren't told apart. Wavenumbers are with the slab held still, so by the reduced mass the stretch of a bond to one of its atoms is too low, by up to about half where that atom is much the lighter.", "search": "The learned potential PET-MAD relaxed 112 starts, which were made by docking it at random sites. It then tried 96 changes to the lowest. Another learned potential relaxed 144 more starts. DFT relaxed 4 of the proposed structures.", "known_errors": ["Against 9 binding energies of H, O and small molecules on Ru, Rh and Ir, derived from measurements, the mean absolute error was 0.33 eV (29% of the mean size) in rev-vdW-DF2, 0.49 (43%) in r²SCAN+rVV10, 0.33 (29%) in optB88-vdW and 0.29 (25%) in RPBE. In rev-vdW-DF2, all of them were too strong. RPBE's error is mostly that of NH₃ and two alkanes, which it binds too weakly or not at all. In rev-vdW-DF2, 7 differences between them of over 0.2 eV (0.61 on average) were 25% off, and 100% had the right sign. So rev-vdW-DF2 missed our pass mark (0.2 eV and 25%, with differences under 50% off and 85% right in sign). Trends between faces are barely tested. No measured case had a halogen, a precursor or a large ligand, or was on Mo or a compound.", "In all 26 whole reactions that were checked against tabulated enthalpies (of metal halides, carbonyls and RuO₄), all four methods put the way from the gaseous precursor to the film too far uphill, by a mean 1.6 to 1.9 eV a molecule (47% to 57% of the mean size). Their spread doesn't show this error, and how it's shared among the steps is unknown.", "A random 75 early fragments were searched again, about three times as hard and from another seed. In rev-vdW-DF2 that found a state over 0.1 eV lower (3% of a mean formation energy) in 6 of them, by at most 0.8 eV. The larger ones among them had had about 50 to 65 starts on PET-MAD, where later ones have 112."], "first_starts_that_became_something_else_on_PET-MAD": {"Al(cyclo[C(CH3)(O)C(CH3)(O)CH])(C2H5)*": 4}, "formation_energy_eV": {"reaction": "Al(solid) + 7 CH4(g) + 2 H2O(g) → Al(C2H5)(acac)* + 10 H2(g)", "rev-vdW-DF2": 2.73, "r²SCAN+rVV10": 3.36, "optB88-vdW": 2.19, "RPBE": 5.52, "range": "3.33 eV, 97% of their mean size (1.17 eV without RPBE)", "signs": "agree"}, "in_rev-vdW-DF2": {"bonded": "Al to 2 Al and 1 Cu; C to 1 Al; O to 1 Al (×2)", "bonds_to_the_slab_Å": {"Al1–Cu(s)": [2.4], "Al1–Al(s)": [2.85, 2.9], "C13–Al(s)": [2.11], "O14–Al(s)": [1.91], "O22–Al(s)": [1.88]}, "own_bonds_Å": {"Al1–C2": 1.97, "C2–C5": 1.54, "C9–C13": 1.52, "Al1–O14": 1.85, "C13–O14": 1.5, "C13–C15": 1.49, "C15–C17": 1.35, "C17–C18": 1.49, "Al1–O22": 1.88, "C17–O22": 1.4}, "bader_charge_e": -1.06, "bader_charges_e": {"Al1": 2.22, "C2": -0.65, "C5": 0.03, "C9": 0.03, "C13": -0.14, "O14": -1.42, "C15": -0.05, "C17": 0.4, "C18": 0.04, "O22": -1.47}, "work_function_eV": {"clean": 4.1, "with_it": 3.85}, "d_band_centre_of_the_bonded_atoms_when_clean_eV": -3.42, "largest_move_of_a_slab_atom_Å": 0.45, "poses_and_their_eV_above_it_on_the_structures_mesh": [["Al to 2 Al and 1 Cu; C to 1 Al; O to 1 Al (×2)", 0.0], ["Al to 2 Al and 1 Cu; C to 1 Al; O to 1 Al (×2)", 0.02], ["Al to 1 Al and 1 Cu; O to 1 Al (×2); C to 1 Al", 0.07], ["Al to 1 Al and 1 Cu; O to 1 Al (×2); C to 1 Al", 0.12]], "structure_Å": "Al1 0.00 0.00 2.12; C2 0.97 0.30 3.80; H3 0.24 0.31 4.63; H4 1.64 -0.56 4.00; C5 1.78 1.61 3.80; H6 2.31 1.78 4.75; H7 2.55 1.60 3.00; H8 1.14 2.48 3.61; C9 -2.80 -2.83 2.82; H10 -2.30 -2.86 3.81; H11 -3.89 -2.93 2.97; H12 -2.46 -3.71 2.24; C13 -2.46 -1.54 2.09; O14 -0.97 -1.56 1.89; C15 -2.94 -0.36 2.87; H16 -3.79 -0.55 3.53; C17 -2.53 0.92 2.78; C18 -3.07 2.11 3.49; H19 -2.31 2.56 4.14; H20 -3.95 1.83 4.10; H21 -3.37 2.88 2.77; O22 -1.43 1.21 1.96; Cu(s) 0.77 0.21 -0.14; Al(s) -1.31 1.66 0.14; Al(s) -0.18 -2.15 0.25; Al(s) -3.42 -1.31 0.23"}, "run_times": ["a search for a fragment's poses with the learned potential PET-MAD (160 atoms): 1,638 s on 16 vCPUs (AMD EPYC).", "relaxations with a learned potential, and not DFT (160 atoms): 36 s on one shared H100.", "rev-vdW-DF2 relaxation of a slab, 5 runs (138 to 160 atoms): 83 to 452 s each on 16 vCPUs (AMD EPYC, Intel Xeon).", "rev-vdW-DF2 single point on a slab, with a search for lower electronic states, 3 runs (138 to 160 atoms): 58 to 892 s each on 16 vCPUs (AMD EPYC, Intel Xeon).", "r²SCAN+rVV10 single point on a slab, with a search for lower electronic states, 2 runs (138 to 160 atoms): 311 to 371 s each on 16 vCPUs (AMD EPYC).", "optB88-vdW single point on a slab, with a search for lower electronic states, 2 runs (138 to 160 atoms): 125 to 238 s each on 16 vCPUs (Intel Xeon).", "RPBE single point on a slab, with a search for lower electronic states, 2 runs (138 to 160 atoms): 135 to 166 s each on 16 vCPUs (Intel Xeon).", "a run of the DFT code that needed more memory (160 atoms): 1,324 s on 16 vCPUs (AMD EPYC).", "rev-vdW-DF2 single point on a slab, with a search for lower electronic states (160 atoms): 293 s on 32 vCPUs (AMD EPYC).", "rev-vdW-DF2 force constants of an adsorbate by finite differences in the DFT code, 4 runs (160 atoms): 1,170 to 2,850 s each on 16 vCPUs (AMD EPYC, Intel Xeon)."]}